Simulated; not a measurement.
{"formula": "NdCoB5O10", "space_group": "P2_1/c", "property": "electric field gradients and quadrupole couplings", "method": {"name": "r²SCAN+U (U = 2.3 eV on Co)", "program": "our DFT code", "known_error": "In our tests on 74 crystals, none a known magnet or with a U, 83 quadrupole couplings lay typically 10% from the measured ones, but small ones can be far off, and in four salts with nearly degenerate d orbitals Fe's Mössbauer splittings were mostly 1.6 to 3 times too large."}, "notes": ["The gradients are for atoms at rest. Vzz is the tensor's principal value of largest size. A coupling is the size of eQVzz/h, for the isotope's tabulated quadrupole moment Q (Stone, IAEA, INDC(NDS)-0833, 2021). A site's number counts its element's sites in the structure's order.", "The gradients are those of the magnetic state, whose order, uneven filling of the orbitals or slight distortion can give a site a gradient or an asymmetry that the structure's symmetry forbids. Where it makes a site's atoms differ, the largest is given. An NQR line leaves out the hyperfine field of that order, which would split it.", "Any hyperfine field from the 4f moments of Nd is left out.", "The remaining notes are on the crystal's structure and ground state.", "Nd is calculated as trivalent, with its 4f electrons held in the core, so their moment and levels are left out. Its PAW file is pslibrary's, regenerated with an added f projector that was set by agreement with VASP.", "In our tests on oxides, the gap in r²SCAN with a U missed measured ones by 0.5 eV on average, and was about as often too wide as too narrow.", "r²SCAN+U can choose the wrong magnetic order, or give one to a crystal that really has none."], "caution": "Some of these results are doubtful; see the notes after them.", "structure": {"cell": {"a": 8.695, "b": 7.618, "c": 12.52, "beta": 131.05}, "sites": [["Nd", "4e", 0.0532, 0.1865, 0.235], ["Co", "4e", 0.4741, 0.59, 0.8742], ["B", "4e", 0.0929, 0.6724, 0.6089], ["B", "4e", 0.1562, 0.5944, 0.0039], ["B", "4e", 0.2702, 0.0339, 0.052], ["B", "4e", 0.353, 0.5807, 0.2649], ["B", "4e", 0.4853, 0.185, 0.9144], ["O", "4e", 0.0293, 0.7221, 0.989], ["O", "4e", 0.0867, 0.1076, 0.9141], ["O", "4e", 0.118, 0.5418, 0.8862], ["O", "4e", 0.2125, 0.719, 0.2395], ["O", "4e", 0.2269, 0.5219, 0.6435], ["O", "4e", 0.3189, 0.5346, 0.1357], ["O", "4e", 0.3224, 0.0822, 0.8113], ["O", "4e", 0.3199, 0.6264, 0.5093], ["O", "4e", 0.4332, 0.1535, 0.4306], ["O", "4e", 0.4426, 0.1519, 0.1291]], "relaxed_in": "r²SCAN+U (U = 2.3 eV on Co)", "starting_structure": "a measured one from the Crystallography Open Database"}, "values": {"sites": {"Nd": {"Vzz_1e21_V_per_m2": null}, "Co": {"Vzz_1e21_V_per_m2": 7.52, "asymmetry": 0.85, "isotope": "59Co", "quadrupole_coupling_size_MHz": 76.3, "highest_NQR_line_MHz": 15.1}, "B1": {"Vzz_1e21_V_per_m2": 0.24, "asymmetry": 0.15, "Vzz_axis": "at 48° to its shortest bond (to O)", "isotope": "11B", "quadrupole_coupling_size_MHz": 0.235, "highest_NQR_line_MHz": 0.118}, "B2": {"Vzz_1e21_V_per_m2": 2.53, "asymmetry": 0.35, "Vzz_axis": "at 88° to its shortest bond (to O)", "isotope": "11B", "quadrupole_coupling_size_MHz": 2.48, "highest_NQR_line_MHz": 1.27}, "B3": {"Vzz_1e21_V_per_m2": -0.41, "asymmetry": 0.65, "Vzz_axis": "at 18° to its shortest bond (to O)", "isotope": "11B", "quadrupole_coupling_size_MHz": 0.398, "highest_NQR_line_MHz": 0.212}, "B4": {"Vzz_1e21_V_per_m2": 0.29, "asymmetry": 0.78, "Vzz_axis": "at 88° to its shortest bond (to O)", "isotope": "11B", "quadrupole_coupling_size_MHz": 0.289, "highest_NQR_line_MHz": 0.158}, "B5": {"Vzz_1e21_V_per_m2": 2.62, "asymmetry": 0.17, "Vzz_axis": "at 90° to its shortest bond (to O)", "isotope": "11B", "quadrupole_coupling_size_MHz": 2.57, "highest_NQR_line_MHz": 1.29}, "O1": {"Vzz_1e21_V_per_m2": 8.42, "asymmetry": 0.29, "isotope": "17O", "quadrupole_coupling_size_MHz": 5.21, "highest_NQR_line_MHz": 1.54}, "O2": {"Vzz_1e21_V_per_m2": 8.27, "asymmetry": 0.66, "isotope": "17O", "quadrupole_coupling_size_MHz": 5.12, "highest_NQR_line_MHz": 1.43}, "O3": {"Vzz_1e21_V_per_m2": 5.29, "asymmetry": 0.96, "isotope": "17O", "quadrupole_coupling_size_MHz": 3.27, "highest_NQR_line_MHz": 0.872}, "O4": {"Vzz_1e21_V_per_m2": 7.74, "asymmetry": 0.55, "isotope": "17O", "quadrupole_coupling_size_MHz": 4.79, "highest_NQR_line_MHz": 1.37}, "O5": {"Vzz_1e21_V_per_m2": -7.99, "asymmetry": 0.96, "isotope": "17O", "quadrupole_coupling_size_MHz": 4.94, "highest_NQR_line_MHz": 1.32}, "O6": {"Vzz_1e21_V_per_m2": -7.47, "asymmetry": 0.95, "isotope": "17O", "quadrupole_coupling_size_MHz": 4.62, "highest_NQR_line_MHz": 1.23}, "O7": {"Vzz_1e21_V_per_m2": 7.54, "asymmetry": 0.47, "isotope": "17O", "quadrupole_coupling_size_MHz": 4.67, "highest_NQR_line_MHz": 1.35}, "O8": {"Vzz_1e21_V_per_m2": 8.29, "asymmetry": 0.47, "isotope": "17O", "quadrupole_coupling_size_MHz": 5.13, "highest_NQR_line_MHz": 1.48}, "O9": {"Vzz_1e21_V_per_m2": -5.93, "asymmetry": 0.67, "isotope": "17O", "quadrupole_coupling_size_MHz": 3.67, "highest_NQR_line_MHz": 1.03}, "O10": {"Vzz_1e21_V_per_m2": -9.99, "asymmetry": 0.69, "isotope": "17O", "quadrupole_coupling_size_MHz": 6.18, "highest_NQR_line_MHz": 1.72}}}, "ground_state": {"method": "r²SCAN+U", "program": "our DFT code", "energy_above_hull_meV_per_atom": 0, "magnetic_order_without_4f_moments": "ferromagnetic", "kind_of_order_is_decided_in_this_method": false}, "notes_on_the_results": {"notes": ["In 10²¹ V/m², Vzz comes out as −18.5 (asymmetry 0.26) at Nd. That isn't given as a value, since the 4f electrons are frozen as a round shell, which leaves out their own gradient.", "By Löwdin's projections, B2's p orbital along the axis of Vzz holds 0.53 electrons, and the two across it 0.63 each on average; B3's p orbital along the axis of Vzz holds 0.59 electrons, and the two across it 0.58 each on average; B5's p orbital along the axis of Vzz holds 0.52 electrons, and the two across it 0.63 each on average. These counts move charge from anions to cations, so they compare only between sites with like neighbours, and to about 0.03 electron. In our tests an imbalance of under 0.2 electron followed the gradient poorly.", "Where the asymmetry is near 1, Vzz's sign and axis say little.", "The remaining notes are on the crystal's structure and ground state.", "The magnetic order is undecided, since the lowest states are too close to rank with confidence.", "The electrons with a U may settle in several states, and this is the lowest that a search found in this cell."]}, "run_times": {"this_property": ["Our DFT code, r²SCAN+U single point with electric field gradients (68 atoms, 75 k-points, spin-polarised): 2.8 min on 16 vCPUs (AMD EPYC).", "Our DFT code, r²SCAN+U single point (68 atoms, 75 k-points, spin-polarised): 2.6 min on 16 vCPUs (AMD EPYC).", "Together these used 87 vCPU-minutes."]}}